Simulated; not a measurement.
{"formula": "LaCu", "space_group": "Pnma", "property": "surface energy and work function", "of": {"face": "(1 0 0)", "termination": "La, with Cu at 1.10 Å beneath it as cut"}, "method": {"name": "r²SCAN on a slab", "program": "dft", "known_error": "In our r²SCAN tests, work functions were 0.2 eV too low on average and up to 0.7 (37 faces of 16 crystals), and five elements' mean surface energies within 21% of measurement; compounds' are untested."}, "notes": ["The surface stress is rough: in our test on one face of a metal, it went from 0.8 to 1.9 N/m with the mesh and the thickness.", "The cut breaks 23.4 La–Cu (2.93 to 3.22 Å) and 15.6 La–La (3.79 Å) bonds per nm², for the two new faces together.", "The slab is bare and stoichiometric. A learned potential (PET-OMat) chose its cut and starting positions, from which r²SCAN relaxed it. A reconstruction may have been missed, and no other thickness was tried."], "values": {"surface_energy_J_per_m2": 1.01, "work_function_eV": 2.36, "tensile_surface_stress_averaged_over_directions_N_per_m": 1.5, "outer_atoms_move_out_from_slab_middle_A": {"La": -0.08}}, "structure": {"cell": {"a": 7.668, "b": 4.617, "c": 5.555}, "sites": [["La", "4c", 0.1748, 0.25, 0.0933], ["Cu", "4c", 0.0319, 0.25, 0.5961]], "relaxed_in": "r²SCAN", "starting_structure": "a calculated one from the Materials Project", "slab": {"atoms": 16, "thickness_A": 15.3, "surface_cell": {"a": 4.62, "b": 5.56, "gamma": 90.0}}}, "ground_state": {"method": "r²SCAN", "program": "dft", "energy_above_hull_meV_per_atom": 0, "magnetic_order": "none"}, "run_times": {"this_property": ["The learned potential PET-OMat, first guess at the structure, which DFT may not use (8 atoms): 10 s on 4 vCPUs (AMD EPYC).", "The learned potential PET-OMat, screening and relaxations of candidate slabs, 4 runs (at most 112 atoms): from 38 s (1 face) to 2.2 min (14 faces) on 16 vCPUs, summing to 4.3 min.", "r²SCAN relaxation in a fixed cell, 4 runs (cell with vacuum): from 45 s (24 atoms, 40 k-points, 6 steps) to 99 s (24 atoms, 40 k-points, 8 steps) on 16 vCPUs (AMD EPYC), summing to 4.6 min.", "r²SCAN single point, 7 runs: from 18 s (8 atoms, 1,080 k-points) to 87 s (24 atoms, 96 k-points, cell with vacuum) on 16 vCPUs (AMD EPYC), summing to 5.9 min.", "Together these used 4.0 vCPU-hours.", "These runs were for 4 cuts of its faces together."]}}